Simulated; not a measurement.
{"formula": "AgGaSe2", "space_group": "I-42d", "property": "point defect", "of": {"defect": "Ga on Se's site"}, "method": {"name": "r²SCAN supercell at one k-point, searched from several starting structures in PBEsol, corrected for its size, and set against HSE06's band edges", "program": "VASP 6.6.1, with our DFT code for the band edges and the permittivity, and pydefect 0.10.1 for the correction", "known_error": "This sort of defect wasn't checked systematically, but donors' levels deeper than 0.1 eV were 0.4 eV from measured ones on average, and anion vacancies' 0.6 eV; formation energies were 0.5 eV off for Schottky and Frenkel pairs, nearly all in halides, and a like calculation of neutral oxygen vacancies was 0.8 eV off."}, "notes": ["The remaining notes are on the crystal's structure and ground state.", "r²SCAN puts Cu's and Ag's filled d levels too high, so such a compound's gap is typically 0.6 to 1.1 eV too narrow, and can close."], "caution": "Some of these results are doubtful; see the notes after them.", "values": {"host_band_gap_eV": 1.4, "stable_charges": [3, 1, 0, -1], "further_charges_may_be_stable": true, "transition_levels": [{"charges": "+3/+1", "above_valence_band_eV": 0.03, "below_conduction_band_eV": 1.37}, {"charges": "+1/0", "above_valence_band_eV": 0.81, "below_conduction_band_eV": 0.59}, {"charges": "0/-1", "above_valence_band_eV": 1.12, "below_conduction_band_eV": 0.27}], "formation_energy_with_fermi_level_at_valence_band_top_eV": {"+3": 1.56, "+2": 1.75, "+1": 1.63, "0": 2.44, "-1": 3.56, "-2": 5.95}, "formation_energy_with_fermi_level_in_mid_gap_eV": 2.33, "growth_for_these_energies": {"favours_the_defect": "most", "chemical_potentials_from_elements_at_0_K_eV": {"Ga": -0.6, "Se": -0.78}, "in_equilibrium_with": ["elemental Ag", "solid GaSe from the Materials Project"]}, "opposite_growth": {"chemical_potentials_from_elements_at_0_K_eV": {"Ga": -1.9, "Se": 0.0}, "in_equilibrium_with": ["elemental Se", "solid AgSe₂ (structure by analogy)"], "adds_to_formation_energy_eV": 2.08}, "unpaired_electrons": {"+3": 0, "+1": 0, "0": 1, "-1": 0}, "capture_of_a_carrier": {"charge_before": 0, "captures": "hole", "zero_phonon_line_eV": 0.81, "relaxation_energy_eV": 0.19, "mean_phonon_energy_meV": 17, "huang_rhys_factor": 11.3, "classical_barrier_to_nonradiative_capture_eV": 0.49, "emission_peak_if_radiative_eV": 0.62, "emission_width_at_300_K_eV": 0.24}}, "structure": {"cell": {"a": 6.016, "c": 10.995}, "sites": [["Ag", "4a", 0, 0, 0], ["Ga", "4b", 0, 0, 0.5], ["Se", "8d", 0.2823, 0.25, 0.125]], "relaxed_in": "r²SCAN", "starting_structure": "a measured one from the Crystallography Open Database"}, "ground_state": {"method": "r²SCAN", "program": "our DFT code", "energy_above_hull_meV_per_atom": 0, "magnetic_order": "none"}, "notes_on_the_results": {"notes": ["Charges from +3 to −3 were calculated, in a supercell of 48 atoms whose images lie 11.0 Å apart. There, at one mean-value k-point, away from Γ, VASP relaxed 21 defect structures with PBEsol, and then, with r²SCAN, the best at each charge that the defect held. A relaxation stops, often at its first step in the second functional, once it is predicted to gain under 4 meV more in the first or 8 meV in the second, and that gain is counted. One that runs out of steps may have up to 50 meV left. The size correction (after Kumagai and Oba) uses a static permittivity of 10.6.", "Aligned by the mean electrostatic potential, HSE06's valence-band top lies 0.36 eV below r²SCAN's, and its conduction-band bottom 0.23 eV above r²SCAN's, whose gap is 0.81 eV with the supercell's settings. Unless it is said below, a deep level stays put while those edges move, so its depth changes by that edge's shift.", "The level (+3/+1) takes more than one electron at once (negative U), and there the charge +2 lies 0.16 eV higher.", "At a charge of −1, it has 2 Ga at 2.39 Å and 2 Ag at 2.50 to 2.52 Å, where Se had 2 Ga at 2.42 Å and 2 Ag at 2.65 Å. At a charge of 0, with one unpaired electron and 37% of the atoms' spin on one Ga and one Ag, it has 2 Ga at 2.47 Å and 2 Ag at 2.59 to 2.77 Å, where Se had 2 Ga at 2.42 Å and 2 Ag at 2.65 Å, and lies 0.3 Å off the site. At a charge of +1, it has 2 Ga at 2.50 Å and 2 Ag at 2.72 to 2.88 Å, where Se had 2 Ga at 2.42 Å and 2 Ag at 2.65 Å. At a charge of +3, it has 2 Ag at 2.60 to 2.75 Å and 1 Se at 2.89 Å, where Se had 2 Ga at 2.42 Å and 2 Ag at 2.65 Å, and lies 1.5 Å off the site, and 2 Ga atoms have moved 0.7 to 0.9 Å away from the defect's site.", "At a charge of 0 the defect can capture a hole from the valence-band top, which frees 0.81 eV. The atoms then move, by 3.4 amu^½ Å in mass-weighted distance, and give 0.19 eV to phonons, so the emission peaks at 0.62 eV. Of that relaxation, 0.04 eV is the correction for the cell's size, mostly for the ions' polarisation beyond it. The motion and its forces are only those within the cell. By the forces that set off that motion, the phonons' mean energy is 17 meV, and so the Huang–Rhys factor is 11. That makes the band 0.14 eV wide at half its height in the cold, and 0.24 eV at 300 K. The two states' parabolas cross 0.49 eV up, which is the classical barrier to capture without light. Any error in HSE06's gap passes into these energies. Stiff modes rule the phonons' mean energy, so the Huang–Rhys factor is a lower bound. In our tests in GaN, this method's emission peaks were 0.15 to 0.9 eV too low.", "That near the valence-band top, and at so high a charge, (+3/+1) may not lie in the gap at all, given the error of the correction for the cell's size.", "With the Fermi level at the valence-band top, the formation energy is 8.79 eV at a charge of −3. By these runs that charge is never stable, and in a larger cell the defect may not keep it.", "At a charge of −2, where it isn't stable, the last carriers may be the band's own, which only so small a cell holds near the defect. The level (+3/+1) lies inside r²SCAN's own valence band, and would leave the gap if it moved with that edge to HSE06's. No charge more positive than +3 was calculated, though it may reach one, so a level may be missing, and the formation energy too high. Only the nearest neighbours are listed, so longer bonds may be left out."]}, "run_times": {"this_property": ["Our DFT code, r²SCAN single point (8 atoms, 75 k-points): 5 s on 4 vCPUs (Intel Xeon 6975P-C).", "Our DFT code, HSE06 single point with band energies (8 atoms, 75 k-points, bands at 2 k-points): 47 s on 16 vCPUs (AMD EPYC).", "Our DFT code, r²SCAN single point with band energies (8 atoms, 5×5×5 k-mesh, bands at 4 k-points): 12 s on 4 vCPUs (AMD EPYC).", "Our DFT code, r²SCAN DFPT Γ-point phonons, permittivity and Born charges with their ground state (8 atoms, 5×5×5 k-mesh, 5×5×5 k-mesh for the density and further k-points of its own for the field's response): 45 s on 16 vCPUs (AMD EPYC).", "pydefect, finite-size charge corrections, 32 runs: 2 to 4 s each on 4 vCPUs, summing to 79 s.", "Its runs, timed or not, include those on the perfect crystal, and any on an element, but not those behind its hull of competing phases."]}}